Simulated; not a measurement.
{"formula": "Sc4AuAsTe2", "space_group": "P2/m", "property": "electric field gradients and quadrupole couplings", "method": {"name": "r²SCAN", "program": "dft", "known_error": "These runs use's own PAW data, which differ from the ground state's."}, "notes": ["The gradients are for atoms at rest. Vzz is the tensor's principal value of largest size. A coupling is the size of eQVzz/h, for the isotope's tabulated quadrupole moment Q (Stone, IAEA, INDC(NDS)-0833, 2021). A site's number counts its element's sites in the structure's order.", "Spin–orbit coupling is left out, which can move the gradients at and beside Au and Te. In our tests it moved some heavy elements' by next to nothing, and Bi's in Bi₂Se₃ by over half."], "caution": "Some of these results are doubtful; see the notes after them.", "values": {"sites": {"Sc1": {"Vzz_1e21_V_per_m2": -0.8, "asymmetry": 0.47, "isotope": "45Sc", "quadrupole_coupling_size_MHz": 4.24, "highest_NQR_line_MHz": 0.887}, "Sc2": {"Vzz_1e21_V_per_m2": -0.11, "asymmetry": 0.31, "isotope": "45Sc", "quadrupole_coupling_size_MHz": 0.603, "highest_NQR_line_MHz": 0.128}, "Au": {"Vzz_1e21_V_per_m2": -27.0, "asymmetry": 0.0, "Vzz_axis": "at 60° to its shortest bond (to Sc)", "isotope": "197Au", "quadrupole_coupling_size_MHz": 358, "highest_NQR_line_MHz": 179}, "As": {"Vzz_1e21_V_per_m2": 0.91, "asymmetry": 0.91, "isotope": "75As", "quadrupole_coupling_size_MHz": 6.87, "highest_NQR_line_MHz": 3.88}, "Te1": {"Vzz_1e21_V_per_m2": 3.4, "asymmetry": 0.7}, "Te2": {"Vzz_1e21_V_per_m2": -2.71, "asymmetry": 0.86}}}, "structure": {"cell": {"a": 6.991, "b": 3.971, "c": 7.121, "beta": 108.69}, "sites": [["Sc", "2m", 0.2177, 0, 0.7351], ["Sc", "2n", 0.2199, 0.5, 0.2454], ["Au", "1a", 0, 0, 0], ["As", "1f", 0, 0.5, 0.5], ["Te", "1e", 0.5, 0.5, 0], ["Te", "1g", 0.5, 0, 0.5]], "relaxed_in": "r²SCAN", "starting_structure": "a calculated one from the Alexandria database"}, "ground_state": {"method": "r²SCAN", "program": "dft", "energy_above_hull_meV_per_atom": 96, "magnetic_order": "none"}, "notes_on_the_results": {"notes": ["By Löwdin's projections in the DFT code, Au's d orbitals hold 9.57 electrons, and dxy + dx²−y² − (dxz + dyz)/2 − dz² is +0.02, with z along the axis of Vzz. These counts move charge from anions to cations, so they compare only between sites with like neighbours, and to about 0.03 electron. A positive imbalance makes Vzz more positive, but uneven p orbitals, which aren't counted, often outweigh it.", "The gradient at Au is less sure than the known error says. Those of linear gold(I) were 11 to 38% too small, and those of square-planar gold(III) up to 1.9 mm/s off, most of all where the measured one is near zero.", "At Sc1, Sc2, As, Te1 and Te2, a coarser mesh of k-points may change the gradient by up to a quarter, or by 0.04 × 10²¹ V/m² where it is small.", "Where the asymmetry is near 1, Vzz's sign and axis say little."]}, "run_times": {"this_property": ["r²SCAN single point with electric field gradients (8 atoms, 2,112 k-points): 33 s on 16 vCPUs (Intel Xeon).", "r²SCAN single point with electric field gradients on a coarser k-mesh as a check (8 atoms, 1,008 k-points): 74 s on 4 vCPUs (Intel Xeon).", "r²SCAN single point (8 atoms, 480 k-points): 25 s on 16 vCPUs (Intel Xeon).", "Together these used 20 vCPU-minutes."]}}